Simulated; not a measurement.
{"formula": "Gd3(BO3)2F3", "space_group": "C2/c", "property": "electric field gradients and quadrupole couplings", "method": {"name": "r²SCAN", "program": "dft", "known_error": "In our tests on 74 crystals, none a known magnet or with a U, 83 quadrupole couplings lay typically 10% from the measured ones, but small ones can be far off, and in four salts with nearly degenerate d orbitals Fe's Mössbauer splittings were mostly 1.6 to 3 times too large."}, "notes": ["The gradients are for atoms at rest. Vzz is the tensor's principal value of largest size. A coupling is the size of eQVzz/h, for the isotope's tabulated quadrupole moment Q (Stone, IAEA, INDC(NDS)-0833, 2021). A site's number counts its element's sites in the structure's order.", "Spin–orbit coupling is left out, which can move the gradients at and beside Gd. In our tests it moved some heavy elements' by next to nothing, and Bi's in Bi₂Se₃ by over half.", "The gradient at Gd1 and Gd2 is less sure than the known error says: in our tests on three metals, Gd's was 0.4 to 1.6 times the measured one.", "The gradients are those of the magnetic state, whose order, uneven filling of the orbitals or slight distortion can give a site a gradient or an asymmetry that the structure's symmetry forbids. Where it makes a site's atoms differ, the largest is given. An NQR line leaves out the hyperfine field of that order, which would split it.", "The remaining notes are on the crystal's structure and ground state.", "The gap in r²SCAN is typically 20 to 30% too narrow, by our tests.", "r²SCAN can choose the wrong magnetic order, or give one to a crystal that really has none."], "caution": "Some of these results are doubtful; see the notes after them.", "structure": {"cell": {"a": 12.733, "b": 6.203, "c": 8.271, "beta": 97.33}, "sites": [["Gd", "4e", 0, 0.0998, 0.25], ["Gd", "8f", 0.1771, 0.3944, 0.6785], ["B", "8f", 0.1801, 0.0926, 0.0219], ["O", "8f", 0.1496, 0.2295, 0.1373], ["O", "8f", 0.1482, 0.1055, 0.8573], ["O", "8f", 0.24, 0.4454, 0.4257], ["F", "4e", 0, 0.4792, 0.25], ["F", "8f", 0.052, 0.1783, 0.5388]], "relaxed_in": "r²SCAN", "starting_structure": "a calculated one from the Materials Project"}, "values": {"sites": {"Gd1": {"Vzz_1e21_V_per_m2": -15.2, "asymmetry": 0.04, "isotope": "155Gd", "quadrupole_coupling_size_MHz": 468, "highest_NQR_line_MHz": 234}, "Gd2": {"Vzz_1e21_V_per_m2": 18.8, "asymmetry": 0.35, "isotope": "155Gd", "quadrupole_coupling_size_MHz": 578, "highest_NQR_line_MHz": 295}, "B": {"Vzz_1e21_V_per_m2": 2.86, "asymmetry": 0.1, "Vzz_axis": "at 88° to its shortest bond (to O)", "isotope": "11B", "quadrupole_coupling_size_MHz": 2.8, "highest_NQR_line_MHz": 1.4}, "O1": {"Vzz_1e21_V_per_m2": -5.61, "asymmetry": 0.86, "isotope": "17O", "quadrupole_coupling_size_MHz": 3.47, "highest_NQR_line_MHz": 0.941}, "O2": {"Vzz_1e21_V_per_m2": -5.25, "asymmetry": 0.95, "isotope": "17O", "quadrupole_coupling_size_MHz": 3.25, "highest_NQR_line_MHz": 0.867}, "O3": {"Vzz_1e21_V_per_m2": -4.49, "asymmetry": 0.94, "isotope": "17O", "quadrupole_coupling_size_MHz": 2.78, "highest_NQR_line_MHz": 0.742}, "F1": {"Vzz_1e21_V_per_m2": -3.45, "asymmetry": 0.52}, "F2": {"Vzz_1e21_V_per_m2": -3.82, "asymmetry": 0.61}}}, "ground_state": {"method": "r²SCAN", "program": "dft", "energy_above_hull_meV_per_atom": 16, "magnetic_order": "ferrimagnetic", "kind_of_order_is_decided_in_this_method": false}, "notes_on_the_results": {"notes": ["Among the atoms of B, Vzz lies along 2 different directions.", "By Löwdin's projections, B's p orbital along the axis of Vzz holds 0.51 electrons, and the two across it 0.65 each on average. These counts move charge from anions to cations, so they compare only between sites with like neighbours, and to about 0.03 electron. In our tests an imbalance of under 0.2 electron followed the gradient poorly.", "Where the asymmetry is near 1, Vzz's sign and axis say little.", "The remaining notes are on the crystal's structure and ground state.", "The magnetic order is undecided, since the lowest states are too close to rank with confidence."]}, "run_times": {"this_property": ["r²SCAN single point with electric field gradients (28 atoms, 120 k-points, spin-polarised): 1.9 min on 16 vCPUs (AMD EPYC).", "r²SCAN single point (28 atoms, 120 k-points, spin-polarised): 2.1 min on 16 vCPUs (AMD EPYC).", "Together these used 65 vCPU-minutes."]}}